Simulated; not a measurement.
{"formula": "Cs2Te5", "space_group": "Cmcm", "property": "lattice thermal conductivity", "of": {"temperature_K": 600}, "method": {"name": "the phonons' Boltzmann equation with three-phonon, four-phonon and isotope scattering, and wave-like tunnelling between branches, on forces from r²SCAN+rVV10", "program": "The DFT code, phono3py 4.13 and FourPhonon 1.3, with our own scripts for the force constants", "known_error": "In our tests near 300 K, some in PBEsol, crystals that were too anharmonic for this method or had imaginary modes came out at 0.3 to 4 times the measured value."}, "notes": ["An element's sites are numbered in the order in which the structure lists them.", "Wavevectors q are in the reciprocal axes of the conventional cell.", "The values leave out spin–orbit coupling.", "The remaining notes are on the crystal's structure and ground state.", "Without spin–orbit coupling, a narrow gap in r²SCAN+rVV10 of a compound of Sb, Te, Hg or Tl can be too wide as well as too narrow."], "caution": "Some of these results are doubtful; see the notes after them.", "structure": {"cell": {"a": 9.37, "b": 12.266, "c": 10.166}, "sites": [["Cs", "4c", 0, 0.0689, 0.25], ["Cs", "4c", 0, 0.711, 0.25], ["Te", "4c", 0, 0.3881, 0.25], ["Te", "16h", 0.2317, 0.3915, 0.0386]], "relaxed_in": "r²SCAN+rVV10", "starting_structure": "a calculated one from the Materials Project"}, "values": {"conductivity_W_per_m_K": null}, "ground_state": {"method": "r²SCAN+rVV10", "program": "dft", "energy_above_hull_meV_per_atom": 0, "magnetic_order": "none"}, "notes_on_the_results": {"notes": ["The conductivity isn't settled, since in displacements as large as thermal motion's at 600 K the cubic forces are 35.8% of the harmonic ones, and we trust force constants of the lattice at rest only up to 30%. The fitted force constants give no imaginary phonon.", "Its phonons' widths are on average 9.7% of their frequencies, where we trust this perturbation theory only up to 8%. Without four-phonon scattering, whose calculated rates are unsure once they are so high, the mean width would be 6.4%. The solution itself came to 0.37 W/(m K), as a mean over directions. That and the figures below may be far off, and count as no values. In our tests, crystals that were too anharmonic mostly came out at 0.4 to 0.9 times their measured conductivities, but CuI at 4 times. The force constants were fitted to the forces in 100 randomly displaced supercells, with Born charges found by perturbation theory with r²SCAN.", "By direction, the solution came to 0.34 W/(m K) along a, 0.26 along b and 0.49 along c.", "The heat capacity is 0.99 MJ/(m³ K). In displacements as large as classical thermal motion's, the cubic forces are 36% of the harmonic ones. The strongest bonds set that figure, which says little of a loosely held atom. Over all the modes, most of which carry little heat, the phonons' widths are on average 9.7% of their frequencies, and would be 6.4% without four-phonon scattering. Four-phonon collisions make 19% of the scattering of those that carry the heat.", "Half of the heat is carried by phonons below 23 cm⁻¹, and nine tenths below 60, in a spectrum that reaches 173 and whose widest gap runs from 124 to 159. Half is carried by free paths of over 4.7 nm, in modes that hold 1.9% of the heat capacity. Half is carried by phonons that are faster than 1.2 km/s, and half by those that live longer than 3.2 ps. These medians follow whichever modes still carry the heat, so more scattering can raise them.", "By frequency, in steps of 10 cm⁻¹ from zero, the shares of the heat are 11, 32, 24, 10, 5, 8, 2, 1 and 1%, with 5% above 90. By branch, counted from the lowest at each wavevector, the first 6 carry 24, 22, 20, 5, 2 and 1%, and the other 36 together 25%.", "These are the 8 modes with the largest shares of the heat on this mesh of 490 wavevectors, each with its number of equivalent wavevectors, its frequency, speed and lifetime, and their joint share: branch 3 at q = (0, 0, 1/7), ×2, 13 cm⁻¹, 2.6 km/s, 19 ps, 2.6%; branch 3 at q = (1/7, 0, 0), ×2, 11 cm⁻¹, 2.2 km/s, 19 ps, 2.1%; branch 2 at q = (1/7, 0, 1/7), ×4, 8 cm⁻¹, 1.1 km/s, 45 ps, 1.9%; branch 3 at q = (1/7, 1/5, 1/7), ×8, 21 cm⁻¹, 2.5 km/s, 4.3 ps, 1.8%; branch 1 at q = (1/7, 1/5, 1/7), ×8, 9 cm⁻¹, 1.0 km/s, 24 ps, 1.8%; branch 3 at q = (0, 1/5, 1/7), ×4, 16 cm⁻¹, 2.1 km/s, 8.1 ps, 1.4%; branch 2 at q = (1/7, 1/5, 1/7), ×8, 14 cm⁻¹, 1.8 km/s, 6.1 ps, 1.4%; branch 3 at q = (0, 1/5, 0), ×2, 14 cm⁻¹, 2.4 km/s, 9.1 ps, 1.4%. The modes nearest Γ also stand for the longer waves that the mesh misses, so their shares, and those of the lowest frequencies, depend on the mesh. The four-phonon rates are sampled at random, so the lifetime and share of a mode that is scattered mostly that way can be far off.", "It would be 18% higher without four-phonon scattering, the same with one isotope of each element, and the same by relaxation times. Tunnelling between modes gives 36% of it, or 0.13 W/(m K), which is left out of the shares of the heat above. Our own correction for the longest sound waves, which phono3py's mesh samples poorly, gives 6% of the conductivity. In grains of 100 nm, whose walls scatter every phonon, it is 0.34 W/(m K), or 92% as much. That includes 0.13 W/(m K) of tunnelling, which was calculated again with the walls' scattering added to the modes' widths. Of the heat in those grains, tunnelling aside, half is carried below 24 cm⁻¹ and nine tenths below 62, and the lowest three branches carry 63%. With tunnelling, the conductivity within such a grain is 0.32 W/(m K) along a, 0.24 along b and 0.47 along c. Tunnelling isn't calculated again for the mean values without four-phonon scattering and with one isotope of each element, but is held at 0.13 W/(m K).", "By the fitted force constants, the lowest optical mode at Γ is 27 cm⁻¹, moving the atoms mostly along b, with 98% of its kinetic energy on Te (97% on Te2); and the lowest mode of the waves that double the cell, at q = (0, 0, 1/2), is 17 cm⁻¹, moving the atoms mostly along b, with 76% of its kinetic energy on Te (65% on Te2 and 10% on Te1) and 24% on Cs (13% on Cs1 and 12% on Cs2). Under 40 cm⁻¹ the fit can be off by tens of cm⁻¹, and can hide a weak instability. A mode can be low because its atoms are heavy, so these shares needn't show which atom is held most loosely.", "At 600 K its phonons are strongly damped. Heat then also shifts their frequencies, which is left out, and can change the value by a third or more.", "A separate calculation of its harmonic spectrum, by frozen waves, found no imaginary mode at its own wavevectors."]}, "run_times": {"this_property": ["Drawing of randomly displaced supercells: 1 s on 4 vCPUs (AMD EPYC).", "r²SCAN+rVV10 single point, 104 runs: from 7 s (42 atoms, 4 k-points) to 51 s (70 atoms, 2×2×2 k-mesh) on 16 vCPUs, summing to 39 min.", "r²SCAN DFPT permittivity and Born charges with their ground state (14 atoms, 60 k-points, further k-points of its own for the field's response): 2.0 min on 16 vCPUs (AMD EPYC).", "phono3py and FourPhonon, phonon Boltzmann transport with three-phonon scattering and randomly sampled four-phonon processes, after a fit of force constants to given forces (14 atoms, 490 three-phonon q-points): 4.5 min on 16 vCPUs (AMD EPYC).", "Together these used 12 vCPU-hours."]}}